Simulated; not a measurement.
{"formula": "TiO2", "space_group": "I4_1/amd", "property": "point defect", "of": {"defect": "La on Ti's site"}, "method": {"name": "DD-RSH-CAM supercell at one k-point, with the atoms relaxed from where r²SCAN left them after a search in PBEsol, and corrected for its size, with r²SCAN's changes of energy in a larger supercell of 144 atoms", "program": "VASP 6.6.1, with our DFT code for the band gap and the permittivities, and pydefect 0.10.1 for the correction", "known_error": "Four deep acceptors' levels were 0.4 to 1.2 eV deeper than measured; those tests had no larger supercell and no relaxation in the hybrid. This method failed a later check on impurities of many sorts, though it would have passed without the cases in Ge. It missed 6 of 24 measured levels, and we allowed at most a fifth. With each missed one put at a band edge, it was off by 19% of the gap on average, and a guess of mid-gap by 28%. That leaves out 82 more, which it hadn't settled or hadn't been run for. Of the 17 in hosts other than Ge it missed 3, and was off by 14%, against that guess's 25%."}, "notes": ["Charges from +3 to −1 were calculated, in a supercell of 72 atoms whose images lie 9.6 Å apart. There, at one mean-value k-point, away from Γ, VASP relaxed 21 defect structures with PBEsol, and then, with r²SCAN, the best at each charge that the defect held. A relaxation stops, often at its first step in the second functional, once it is predicted to gain under 4 meV more in the first or 8 meV in the second, and that gain is counted. One that runs out of steps may have up to 50 meV left. The size correction (after Kumagai and Oba) uses a static permittivity of 27 to 57 by axis.", "Each charge's spin was chosen at a k-point that splits degenerate levels, and in PBEsol unless another came close there, so a higher one may be the true one. Only the nearest neighbours are listed, so longer bonds may be left out.", "The remaining notes are on the crystal's structure and ground state.", "The gap in r²SCAN is typically 20 to 30% too narrow, by our tests."], "caution": "Some of these results are doubtful; see the notes after them.", "values": {"host_band_gap_eV": 4.64, "stable_charges": null, "transition_levels": [{"charges": "+3/0", "above_valence_band_eV": null, "below_conduction_band_eV": null}, {"charges": "0/-1", "above_valence_band_eV": 1.99, "below_conduction_band_eV": 2.65}], "capture_of_a_carrier": {"charge_before": 0, "captures": "electron", "zero_phonon_line_eV": 2.65, "relaxation_energy_eV": 1.72, "mean_phonon_energy_meV": 53, "huang_rhys_factor": 32.1, "classical_barrier_to_nonradiative_capture_eV": 0.13, "emission_peak_if_radiative_eV": 0.94, "emission_width_at_300_K_eV": 0.81}}, "structure": {"origin_choice": 2, "cell": {"a": 3.778, "c": 9.583}, "sites": [["Ti", "4a", 0, 0.75, 0.125], ["O", "8e", 0, 0.25, 0.0823]], "relaxed_in": "r²SCAN", "starting_structure": "a measured one from the Crystallography Open Database"}, "ground_state": {"method": "r²SCAN", "program": "our DFT code", "energy_above_hull_meV_per_atom": 0, "magnetic_order": "none"}, "notes_on_the_results": {"notes": ["VASP then relaxed the perfect cell and five of the defect's structures in DD-RSH-CAM, on the same lattice. The perfect cell's atoms moved by up to 0.02 Å, which gained 0.13 eV, and the defect's structures were given the same moves beforehand. The valence-band top is the perfect cell's highest level, moved by r²SCAN's step from its k-point to the true top. The gap of 4.64 eV is DD-RSH-CAM's by our DFT code on r²SCAN's structure, plus the 0.07 eV by which relaxing widened it at the cell's k-point. DD-RSH-CAM's share of exact exchange falls from 100% at short range to 17% at long range, which is the inverse of the crystal's electronic permittivity, and is half way between at 0.3 Å. Where a band edge is made of d levels whose shell isn't full, DD-RSH-CAM's gap can be far too wide: by 1 to 3 eV in the monoxides from MnO to NiO (Liu et al., 2020, J. Phys.: Condens. Matter 32, 015502). In our tests it is 0.7 eV too wide in TiO₂, whose shell is empty, and in LiCoO₂, whose cobalt has no moment, it is 6.5 eV where HSE06 gives 4.2.", "The study in r²SCAN has these doubts. The closed shell at a charge of +1 came out unstable beside a stable open one, from whose structure it wasn't started. So a lower form or spin of it may have been missed, and its energy and levels aren't settled. The hybrid started only from its structures, so a level beside a charge of +1 isn't settled here either.", "With r²SCAN, VASP also relaxed the states that are stable or nearly so in a larger supercell, of 144 atoms whose images lie 12.2 Å apart, and corrected them likewise. That changed their energies by −0.47 eV at +3, +0.10 eV at +2, +0.06 eV at +1, +0.08 eV at 0 and +0.01 eV at −1. DD-RSH-CAM wasn't run in that cell, and its energies at those charges are given the same changes. A still larger cell might move a level by up to as much again, either way.", "As the Fermi level rises through the gap, the defect's charge seems to go from +3 to 0, then −1. (+3/0) isn't settled, and came out 1.62 eV above the valence-band top and 3.03 eV below the conduction-band bottom. It takes more than one electron at once (negative U), and there the charge +2 lies 0.95 eV higher and +1 lies 1.37 eV higher. (0/−1) lies 1.99 eV above the valence-band top and 2.65 eV below the conduction-band bottom.", "Counting from the valence-band top, the study from r²SCAN's energies, in HSE06's gap of 3.6 eV, has (+3/0) at 0.91 eV; (0/−1) at 1.07 eV. That puts (+3/0) 2.72 eV and (0/−1) 2.57 eV below HSE06's conduction-band bottom. Not all of that study's levels are settled.", "At a charge of −1, it has 6 O at 2.21 to 2.36 Å, where Ti had 6 O at 1.94 to 1.97 Å. At a charge of 0, with one unpaired electron and 80% of the atoms' spin on one O, it has 6 O at 2.21 to 2.44 Å, where Ti had 6 O at 1.94 to 1.97 Å. At a charge of +3, with two unpaired electrons and 65% of the atoms' spin on two O, it has 6 O at 2.22 to 2.49 Å, where Ti had 6 O at 1.94 to 1.97 Å, and lies 0.6 Å off the site, and one O atom has moved 1.4 Å off its site, and two O have formed a bond of 1.30 Å.", "The defect's own relaxation in DD-RSH-CAM gained 1.40 eV at +3, 0.96 eV at +2, 0.17 eV at +1, 0.11 eV at 0 and 0.05 eV at −1.", "At a charge of 0 the defect can capture an electron from the conduction-band bottom, which frees 2.65 eV. The atoms then move, by 3.7 amu^½ Å in mass-weighted distance, and give 1.72 eV to phonons, so the emission peaks at 0.94 eV. Of that relaxation, 0.29 eV is the correction for the cell's size, mostly for the ions' polarisation beyond it. The motion and its forces are only those within the cell. By the forces that set off that motion, the phonons' mean energy is 53 meV, and so the Huang–Rhys factor is 32. That makes the band 0.71 eV wide at half its height in the cold, and 0.81 eV at 300 K. The two states' parabolas cross 0.13 eV up, which is the classical barrier to capture without light. Any error in DD-RSH-CAM's gap passes into these energies. Stiff modes rule the phonons' mean energy, so the Huang–Rhys factor is a lower bound. This hybrid's light wasn't checked against measurement.", "At a charge of +2 at least one starting structure didn't settle, or rearranged the whole cell, and is left out. Where La has a partly filled d or f shell, its levels are less sure, since its starting structures and spins come from semilocal functionals, and a hybrid too can misplace such a shell.", "This defect has no settled list of stable charges in r²SCAN, HSE06 or DD-RSH-CAM, so the functionals aren't compared on those, or on whether it has donor or acceptor levels. The one level that can be compared is (0/−1): r²SCAN and DD-RSH-CAM put it 29% and 43% of the way up their gaps, and differ by 14% of the gap. Levels that aren't settled in r²SCAN, HSE06 or DD-RSH-CAM are left out of this comparison, and the functionals may differ more on those. These results aren't independent: each hybrid starts from r²SCAN's structures and spins and tries no other charge, and r²SCAN takes HSE06's band edges."]}, "run_times": {"this_property": ["Our DFT code, r²SCAN DFPT permittivity and Born charges with their ground state (6 atoms, 200 k-points, further k-points of its own for the field's response): 10 s on 4 vCPUs (AMD EPYC).", "Our DFT code, RPA@r²SCAN dielectric matrix at one q-point with its ground state (6 atoms, 9 k-points, 614 empty bands, 150 eV screening cutoff): 5 s on 4 vCPUs (AMD EPYC).", "Our DFT code, DD-RSH-CAM single point (6 atoms, 147 k-points): 11 s on 16 vCPUs (AMD EPYC).", "Our DFT code, DD-RSH-CAM's screened stand-in single point with band energies (6 atoms, 147 k-points, bands at 5 k-points): 33 s on 16 vCPUs (AMD EPYC).", "Our DFT code, r²SCAN single point (6 atoms, 147 k-points): 3 s on 4 vCPUs (AMD EPYC).", "Our DFT code, HSE06 single point with band energies (6 atoms, 147 k-points, bands at 5 k-points): 23 s on 16 vCPUs (AMD EPYC).", "Our DFT code, r²SCAN single point with band energies (6 atoms, 243 k-points, bands at 4 k-points): 7 s on 4 vCPUs (AMD EPYC).", "Our DFT code, r²SCAN DFPT Γ-point phonons, permittivity and Born charges with their ground state (6 atoms, 200 k-points, further k-points of its own for the field's response): 23 s on 4 vCPUs (Intel Xeon).", "pydefect, finite-size charge corrections, 33 runs: 2 to 4 s each on 4 vCPUs, summing to 87 s.", "Its runs, timed or not, include those on the perfect crystal, and the semilocal search for the defect's structures."]}}